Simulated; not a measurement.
{"formula": "PbCu2(TeO3)2Cl2", "space_group": "P2_1", "property": "refractive index and optical absorption", "method": {"name": "r²SCAN by independent particles, moved to HSE06's gap, without excitons, local fields, phonons or spin–orbit coupling", "program": "dft", "known_error": "We have no test on magnets, and in our tests on 54 other crystals with direct gaps over 1.2 eV, it missed the refractive index measured below the gap by 3% on average."}, "notes": ["The onsets share the error of HSE06's gap. In our tests on nine magnetic oxides of copper, HSE06's gap was always wider than the measured one, by 1.4 eV on average.", "The remaining notes are on the crystal's structure and ground state.", "r²SCAN can choose the wrong magnetic order, or give one to a crystal that really has none."], "caution": "Some of these results are doubtful; see the notes after them.", "structure": {"cell": {"a": 7.265, "b": 7.304, "c": 8.318, "beta": 96.57}, "sites": [["Pb", "2a", 0.1268, 0, 0.059], ["Cu", "2a", 0.3182, 0.0065, 0.5882], ["Cu", "2a", 0.3606, 0.4879, 0.0876], ["Te", "2a", 0.1278, 0.3555, 0.3868], ["Te", "2a", 0.3536, 0.6295, 0.7682], ["Cl", "2a", 0.1007, 0.2379, 0.7712], ["Cl", "2a", 0.4514, 0.7234, 0.3803], ["O", "2a", 0.1308, 0.819, 0.6262], ["O", "2a", 0.1461, 0.3694, 0.1619], ["O", "2a", 0.1884, 0.1059, 0.3935], ["O", "2a", 0.2027, 0.652, 0.9414], ["O", "2a", 0.4593, 0.8688, 0.7593], ["O", "2a", 0.4629, 0.0536, 0.0609]], "relaxed_in": "r²SCAN", "starting_structure": "a calculated one from the Materials Project"}, "values": {"refractive_index_at_long_wavelengths": 2.05, "electronic_permittivity": 4.2, "refractive_index_at_589_nm": 2.11, "refractive_index_at_589_nm_by_polarisation": {"along b": 2.1, "at 14° from c": 2.11, "at 21° from a": 2.14}, "birefringence_at_long_wavelengths": 0.036, "birefringence_at_589_nm": 0.042, "abbe_number": 20, "onset_of_direct_absorption_at_1_per_μm_eV": 3.42, "onset_above_band_gap_eV": 0.09, "onset_of_direct_absorption_at_10_per_μm_eV": 3.47, "direct_absorption_at_589_nm_per_μm": 0, "efficiency_of_an_ideal_solar_cell_0.5_μm_thick_by_direct_absorption_percent": 1.6}, "ground_state": {"method": "r²SCAN", "program": "dft", "energy_above_hull_meV_per_atom": 0, "magnetic_order": "antiferromagnetic"}, "notes_on_the_results": {"notes": ["Every transition is moved up by 1.98 eV, which makes the least direct gap 3.41 eV, as in HSE06. The band gap in HSE06 is 3.33 eV, and without phonons nothing is absorbed between the two.", "The transition across r²SCAN's least direct gap is forbidden or nearly so: its Kane energy 2|p|²/m is under 0.01 eV. The first transition at that point whose mean Kane energy is 1 eV or more lies 3.06 eV higher. But absorption is strong just above that gap, so the transition across the least direct gap doesn't describe the edge.", "The polarisations' onsets lie close together: their spread, from where one reaches 1 per μm to where all do, is 0.02 eV.", "Up to 10 eV, the mean ε₂, smoothed, has peaks of 1.2 at 3.8 eV, 1.2 at 4.4 eV and 5.7 at 7.4 eV.", "The shift exceeds the gap that it corrects, so the strength of the absorption near the edge is uncertain. Where that absorption is strong, the index is uncertain too, even at long wavelengths. In a magnet one shift for all transitions is crude, and those within an ion's own shell, which colour many such crystals, are missing. If p, d or f levels of Pb and Te form a band edge, spin–orbit coupling mixes them, which can brighten a weak or forbidden transition, though not one that parity forbids.", "The remaining notes are on the crystal's structure and ground state.", "Without a U, the gap in r²SCAN of a compound with moments on an open d shell can be several times too narrow."]}, "run_times": {"this_property": ["HSE06 single point with band energies (52 atoms, 9 k-points, bands at 3 k-points, spin-polarised): 3.4 min on 32 vCPUs (AMD EPYC).", "r²SCAN single point with independent-particle optics, 2 runs (52 atoms, 48 k-points, spin-polarised): 9.2 min (1 k-point for the optics, 69 empty bands) and 1.8 h (176 empty bands) on 16 vCPUs (AMD EPYC).", "Together these used 33 vCPU-hours."]}}